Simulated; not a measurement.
{"formula": "Zr2MoO6", "space_group": "P-1", "property": "magnetic ground state among collinear orders", "method": {"name": "r²SCAN+U (U = 2.7 eV on Mo)", "program": "dft", "known_error": "On oxides and halides with a U in our tests, it told rightly whether a magnet has a net moment or is an antiferromagnet in 158 of 184, missed measured ordered moments by 0.3 μB on average, and gave an order to 10 of 11 that really have none. Its competing phases and elements may have used one too. Put on one zero, their energies agreed within 0.13 meV per atom in nine of ten, but about one magnetic run in fifty ended in another state."}, "notes": ["The moments are spins alone, and a site's is that within a sphere whose radius is about 0.4 of its atom's shortest bond. That holds only a third to three quarters of a 4d or 5d ion's spin.", "The gap in r²SCAN+U may be too narrow, but a U on Mo or W can also open a gap in a crystal that is really a metal."], "caution": "Some of these results are doubtful; see the notes after them.", "structure": {"cell": {"a": 3.333, "b": 4.072, "c": 7.944, "alpha": 75.59, "beta": 78.69, "gamma": 89.79}, "sites": [["Zr", "2i", 0.3229, 0.3294, 0.3435], ["Mo", "1a", 0, 0, 0], ["O", "2i", 0.1163, 0.7931, 0.791], ["O", "2i", 0.2657, 0.7552, 0.4648], ["O", "2i", 0.4239, 0.7324, 0.1171]], "relaxed_in": "r²SCAN+U (U = 2.7 eV on Mo)", "starting_structure": "a calculated one from the Alexandria database"}, "values": {"magnetic_order": "ferromagnetic", "kind_of_order_is_decided_in_this_method": false, "net_moment_μB_per_formula_unit": 2.0, "magnetisation_T": 0.23, "site_moments_μB": {"Mo": 1.15}, "list_of_orders": [{"order": "spins opposed in none of the Mo–Mo pairs at 3.33 Å, none at 4.07 Å and all at 7.94 Å", "energy_meV_per_magnetic_atom": 0.0}, {"order": "parallel spins", "energy_meV_per_magnetic_atom": 0}, {"order": "spins opposed in none of the Mo–Mo pairs at 3.33 Å, none at 4.07 Å and half at 7.94 Å", "energy_meV_per_magnetic_atom": 0.0}, {"order": "spins opposed in none of the Mo–Mo pairs at 3.33 Å, half at 4.07 Å and all at 7.94 Å", "energy_meV_per_magnetic_atom": 0.7}, {"order": "spins opposed in all of the Mo–Mo pairs at 3.33 Å, none at 4.07 Å and all at 7.94 Å", "energy_meV_per_magnetic_atom": 51}]}, "ground_state": {"method": "r²SCAN+U", "program": "dft", "energy_above_hull_meV_per_atom": 74}, "notes_on_the_results": {"notes": ["By their coarse meshes of k-points, the list's energies can be several meV off.", "The magnetic order is undecided, since the lowest states are too close to rank with confidence. One of them has opposed spins and no net moment, and the values are for another.", "This is the lowest state found from 15 collinear starts. The list's distances and energies, per Mo, are from rougher runs with fewer k-points, on the structure relaxed from parallel spins. With the full k-points, and relaxed only where that promised a gain, the best other state lies within 0.1 meV per Mo of it. The gap depends on the order: in r²SCAN+U and on the same k-points, another state, with opposed spins and no net moment, has a gap that is 0.15 eV wider. In the rougher runs, an opposed order at +1.5 meV per Mo has a gap in r²SCAN+U that is 0.23 eV wider than parallel spins'. The list leaves out further states, from +0.8 up.", "The electrons with a U may settle in several states, and this is the lowest that a search found in this cell.", "A U works against bonds between atoms of Mo or W, and favours moments in their place: in our tests with r²SCAN, it removed the pairs of MoO₂'s measured structure, and took the real La₂Mo₂O₇ from 9 to 67 meV per atom above the hull. Here such atoms have moments and lie near enough to bond, so those moments, the structure and any gap may be false, and the crystal may seem more stable than it is."]}}